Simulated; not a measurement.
{"formula": "RbCrP2Se5S2", "space_group": "C2", "property": "relaxed structure and formation energy", "method": {"name": "r²SCAN+rVV10", "program": "dft"}, "notes": ["A learned potential took the relaxation's first steps, and DFT finished it. No distortion of lower symmetry was looked for, except any that an order of spins or orbitals brings, so the crystal may be unstable against one.", "The hull is built from a list of measured and predicted phases of these elements, in the same method. Most of those were relaxed by a learned potential and then loosely by DFT, which in a few left the potential's cell as it was.", "In our tests the cohesive energies of 22 transition metals missed by 0.4 eV per atom on average, and a compound carries its elements' errors in proportion.", "A label such as Se1 counts that element's sites, in the structure's order.", "The formation energy is relative to bcc Rb, antiferromagnetic bcc Cr, black P (measured enthalpies usually start from red P or else from white P, which lies higher), trigonal Se and orthorhombic S₈.", "Our list of phases has no other structure of this formula, so none was compared.", "Its gap is called direct or indirect in the zone of the magnetic cell, which is twice as large as the crystal's primitive cell and folds its bands.", "Without a U, the gap in r²SCAN+rVV10 of a compound with moments on an open d shell can be several times too narrow.", "r²SCAN+rVV10 can choose the wrong magnetic order, or give one to a crystal that really has none."], "caution": "Some of these results are doubtful; see the notes after them.", "values": {"formation_energy_eV_per_atom": -0.584, "energy_above_hull_meV_per_atom": 1, "cohesive_energy_eV_per_atom": 3.43, "band_gap_eV": 1.96, "gap_is_direct": false, "least_direct_gap_eV": 1.97, "density_g_per_cm3": 3.76, "volume_Å3_per_atom": 26.46, "magnetic_order": "antiferromagnetic", "kind_of_order_is_decided_in_this_method": true, "net_moment_μB_per_formula_unit": 0.0, "dimensions_of_bonding": 3, "is_polar": true, "nearest_neighbours_Å": {"P–S": 2.03, "P–Se": 2.18, "Cr–S": 2.41, "Rb–Se": 3.37}, "neighbours": {"Rb": "10 Se at 3.37 to 4.18 Å and 2 S at 3.75 Å [distorted RbSe₁₀S₂ icosahedron]", "Cr": "2 S at 2.41 Å and 4 Se (2 at 2.56 and 2 at 2.57 Å) [CrS₂Se₄ octahedron, angles 84 to 103°]", "P": "1 S at 2.03 Å and 3 Se (2 at 2.18 and 1 at 2.30 Å)", "Se1": "2 P at 2.30 Å (105° apart) and 2 Rb at 3.37 Å", "Se2": "1 P at 2.18 Å, 1 Cr at 2.57 Å (P–Se–Cr 111°) and 2 Rb at 3.64 and 4.14 Å", "Se3": "1 P at 2.18 Å, 1 Cr at 2.56 Å (P–Se–Cr 81°) and 2 Rb at 3.74 and 4.18 Å", "S": "1 P at 2.03 Å, 1 Cr at 2.41 Å (P–S–Cr 88°) and 1 Rb at 3.75 Å"}, "shortest_distances_of_other_pairs_Å": {"Rb–P": 3.99}, "lowest_mixture_of_other_formulas": [{"formula": "RbCrP2Se7", "space_group": "C2", "share_of_atoms": 0.714, "formation_energy_eV_per_atom": -0.526, "structure_is_from": "OQMD"}, {"formula": "RbCrP2S7", "space_group": "C2", "share_of_atoms": 0.286, "formation_energy_eV_per_atom": -0.731, "structure_is_from": "OQMD"}], "energy_above_that_mixture_meV_per_atom": 1}, "structure": {"cell": {"a": 8.9, "b": 9.87, "c": 6.728, "beta": 99.9}, "sites": [["Rb", "2a", 0, 0, 0], ["Cr", "2b", 0, 0.5171, 0.5], ["P", "4c", 0.2073, 0.1645, 0.5777], ["Se", "2b", 0, 0.0229, 0.5], ["Se", "4c", 0.1505, 0.343, 0.7402], ["Se", "4c", 0.1836, 0.6933, 0.6862], ["S", "4c", 0.1503, 0.5409, 0.2364]], "relaxed_in": "r²SCAN+rVV10", "before_relaxation": {"source": "a calculated one from the Open Quantum Materials Database", "space_group": "C2", "cell": {"a": 9.069, "b": 10.104, "c": 6.917, "beta": 97.37}, "sites": [["Rb", "2a", 0, 0, 0], ["Cr", "2b", 0, 0.5837, 0.5], ["P", "4c", 0.2047, 0.2312, 0.5704], ["Se", "2b", 0, 0.0934, 0.5], ["Se", "4c", 0.147, 0.4123, 0.7232], ["Se", "4c", 0.1752, 0.751, 0.6862], ["S", "4c", 0.1591, 0.61, 0.2495]]}}, "notes_on_the_results": {"notes": ["The crystal's relaxation moved far from the starting structure.", "Through its 4 Se and 2 S, Cr shares edges with 2 P, and corners with 2 P. Through its 3 Se and 1 S, P shares an edge with 1 Cr, and corners with 1 Cr and 1 P (P–Se–P 105°). That count leaves out Rb."], "on_the_method": {"known_error": "On compounds with a large volume per atom in our tests, it missed measured formation enthalpies by 0.06 eV per atom and volumes by 1.7% on average. Its competing phases and elements may have used any of our builds. Put on one zero, their energies agreed within 0.13 meV per atom in nine of ten, but about one magnetic run in fifty ended in another state."}}, "run_times": {"relaxation_and_ground_state": ["The learned potential PET-OMat, first guess at the structure, which DFT may not use (11 atoms): 12 s on 4 vCPUs (AMD EPYC).", "r²SCAN+rVV10 single point, 6 runs (11 atoms): from 11 s (48 k-points, spin-polarised, light settings) to 32 s (36 k-points, spin-polarised) on 4 vCPUs, summing to 2.2 min.", "r²SCAN+rVV10 single point, 8 runs (spin-polarised): from 9 s (22 atoms, 18 k-points, light settings) to 49 s (11 atoms, 147 k-points) on 16 vCPUs, summing to 3.3 min.", "r²SCAN+rVV10 relaxation (11 atoms, 36 k-points, spin-polarised, 10 steps): 26 s on 16 vCPUs (Intel Xeon).", "r²SCAN+rVV10 single point with band energies, 2 runs (22 atoms, 72 k-points, spin-polarised): 80 s (bands at 37 k-points) and 1.8 min (bands at 54 k-points) on 16 vCPUs (Intel Xeon).", "Together these used 2.0 vCPU-hours."]}}